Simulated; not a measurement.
{"formula": "ZnNiP4O12", "space_group": "C2/c", "property": "surface energy and band edges", "of": {"face": "(1 0 0)", "termination": "O (out of PO), with half a plane of Ni at 0.49 Å, O at 0.65 Å, P (out of PO) at 1.04 Å and O at 1.58 Å beneath it as cut"}, "method": {"name": "r²SCAN+U (U = 2.4 eV on Ni) on a slab, with HSE06 for the band edges that are marked so", "program": "dft", "known_error": "Magnets with a gap are untested, and on ten faces of other crystals ionisation energies were on average 0.8 eV too low in r²SCAN and 0.4 eV off in HSE06, and up to 1.7 and 1.1 too low. No slab in those tests had a U."}, "notes": ["The slab was started in the crystal's magnetic order, and no other was tried at the face.", "The band edges are the crystal's own, and leave out the face's states in the gap.", "The moments are sizes, for each element's outermost atoms, however deep those lie. Each is within a sphere whose radius is about 0.4 of its atom's shortest bond, so a change in that bond at the face changes the value by that alone.", "The cut isn't flat, but goes round some atoms.", "The cut breaks 7.3 Ni–O (2.01 to 2.08 Å) and 4.9 Zn–O (2.13 Å) bonds per nm², for the two new faces together.", "With a U, the d or f electrons at a face may have several states, and no other was sought.", "The slab is bare and stoichiometric. A learned potential (PET-OMat) chose its cut and starting positions, from which r²SCAN+U relaxed it, with its middle held. A reconstruction may have been missed.", "The remaining notes are on the crystal's structure and ground state.", "In our tests on oxides of divalent Mn or Ni, the gap in r²SCAN with a U was mostly too narrow, by up to 1.8 eV.", "r²SCAN+U can choose the wrong magnetic order, or give one to a crystal that really has none."], "caution": "Some of these results are doubtful; see the notes after them.", "values": {"surface_energy_J_per_m2": 0.86, "ionisation_energy_eV": 9.03, "electron_affinity_eV": 4.12, "ionisation_energy_hse06_eV": 9.74, "electron_affinity_hse06_eV": 3.6, "gap_at_face_eV": 2.65, "filled_surface_states_above_valence_top_eV": 1.01, "empty_surface_states_below_conduction_bottom_eV": 1.24, "tensile_surface_stress_averaged_over_directions_N_per_m": 0.6, "outer_atoms_move_out_from_slab_middle_A": {"O": {"least": -0.07, "greatest": 0.16}}, "moment_within_spheres_of_topmost_atoms_μB": {"Ni": 1.59}, "their_moment_within_spheres_in_the_crystal_μB": {"Ni": 1.74}}, "structure": {"cell": {"a": 11.695, "b": 8.265, "c": 9.898, "beta": 118.53}, "sites": [["Zn", "4e", 0, 0.5514, 0.25], ["Ni", "4c", 0.25, 0.25, 0], ["P", "8f", 0.01, 0.2374, 0.4777], ["P", "8f", 0.1966, 0.0071, 0.6981], ["O", "8f", 0.034, 0.3808, 0.4074], ["O", "8f", 0.0498, 0.2563, 0.9174], ["O", "8f", 0.0749, 0.1093, 0.1536], ["O", "8f", 0.1447, 0.1433, 0.5677], ["O", "8f", 0.2019, 0.4148, 0.8232], ["O", "8f", 0.2344, 0.0749, 0.8508]], "relaxed_in": "r²SCAN+U (U = 2.4 eV on Ni)", "starting_structure": "a calculated one from the Materials Project", "slab": {"atoms": 108, "thickness_A": 15.4, "surface_cell": {"a": 8.26, "b": 9.9, "gamma": 90.0}}}, "ground_state": {"method": "r²SCAN+U", "program": "dft", "energy_above_hull_meV_per_atom": 2, "magnetic_order": "antiferromagnetic"}, "notes_on_the_results": {"notes": ["The surface stress isn't converged with thickness: a thinner slab gives 0.2 N/m.", "Another cut of this face gives 0.8 J/m², as the mean of its two sides."]}, "run_times": {"this_property": ["The learned potential PET-OMat, first guess at the structure, which DFT may not use (36 atoms): 15 s on 4 vCPUs (AMD EPYC).", "The learned potential PET-OMat, screening and relaxations of candidate slabs, 5 runs: from 1.9 min (at most 96 atoms, 1 face) to 17 min (at most 200 atoms, 10 faces) on 16 vCPUs (AMD EPYC), summing to 36 min.", "r²SCAN+U single point, 21 runs (spin-polarised): from 17 s (36 atoms, 36 k-points) to 3.4 min (108 atoms, 9 k-points, cell with vacuum) on 16 vCPUs (AMD EPYC), summing to 32 min.", "r²SCAN+U single point (108 atoms, 48 k-points, spin-polarised, cell with vacuum): 7.2 min on 32 vCPUs (AMD EPYC).", "r²SCAN+U relaxation in a fixed cell, 8 runs (spin-polarised, cell with vacuum): from 65 s (72 atoms, 4 k-points, 7 steps) to 4.5 min (108 atoms, 9 k-points, 10 steps) on 16 vCPUs (AMD EPYC), summing to 17 min.", "r²SCAN+U single point with band energies, 6 runs (spin-polarised): from 15 s (36 atoms, 16 k-points, bands at 1 k-point) to 5.4 min (108 atoms, 9 k-points, bands at 17 k-points, cell with vacuum) on 16 vCPUs (AMD EPYC), summing to 19 min.", "HSE06 single point with band energies (36 atoms, 16 k-points, bands at 1 k-point, spin-polarised): 71 s on 16 vCPUs (AMD EPYC).", "HSE06 single point, 4 runs (72 atoms, 4 k-points, spin-polarised, cell with vacuum): 2.7 to 4.6 min each on 16 vCPUs (AMD EPYC), summing to 15 min.", "Together these used 36 vCPU-hours.", "These runs were for 5 cuts of its faces together."]}}